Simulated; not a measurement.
{"formula": "FrVBr3", "space_group": "P6_3/mmc", "property": "relaxed structure and formation energy", "method": {"name": "r²SCAN+U+rVV10 (U = 1 eV on V)", "program": "our DFT code", "known_error": "On oxides and halides with a U in our tests, it missed measured formation enthalpies by 0.03 eV per atom and volumes by 2% on average."}, "notes": ["DFT took every step of the relaxation. No distortion of lower symmetry was looked for, except any that an order of spins or orbitals brings, so the crystal may be unstable against one.", "The values with spin–orbit coupling rest on a further run, with no atom moved and the spins started along c. All the others leave it out.", "The hull is built from a list of measured and predicted phases of these elements, in the same method. Most of those were relaxed by a learned potential and then loosely by DFT, which in a few left the potential's cell as it was.", "The energies of the metals with a U, and of O₂, F₂ and Cl₂, each have a shift that is fitted to measured formation enthalpies.", "The formation energy is relative to bcc Fr (a calculated form, as the solid has never been made), V's fitted energy and solid Br₂.", "Our list of phases has no other structure of this formula, so none was compared.", "Nearly all the compounds of Fr from which the hull is built are copies of like elements' compounds, so a missing competing phase is likelier than usual.", "Francium has no stable isotope, so this crystal is radioactive.", "Its gap is called direct or indirect in the zone of the magnetic cell, which is twice as large as the crystal's primitive cell and folds its bands.", "In our tests on five chlorides and bromides, the gap in r²SCAN with a U was up to 1.5 eV too narrow.", "r²SCAN+U+rVV10 can choose the wrong magnetic order, or give one to a crystal that really has none."], "structure": {"cell": {"a": 7.62, "c": 6.328}, "sites": [["Fr", "2c", "1/3", "2/3", 0.25], ["V", "2a", 0, 0, 0], ["Br", "6h", 0.8392, 0.6784, 0.25]], "relaxed_in": "r²SCAN+U+rVV10 (U = 1 eV on V)", "before_relaxation": {"source": "a guess, made by putting other elements into another crystal's structure, with its cell estimated from like compounds, by learned potentials and a fit to DFT's volumes", "space_group": "P6_3/mmc", "cell": {"a": 7.708, "c": 6.523}, "sites": [["Fr", "2c", "1/3", "2/3", 0.25], ["V", "2a", 0, 0, 0], ["Br", "6h", 0.8412, 0.6824, 0.25]]}}, "values": {"formation_energy_eV_per_atom": -1.596, "energy_above_hull_meV_per_atom": 0, "band_gap_eV": 3.14, "gap_is_direct": true, "least_direct_gap_eV": 3.14, "density_g_per_cm3": 5.36, "volume_Å3_per_atom": 31.82, "magnetic_order": "antiferromagnetic", "kind_of_order_is_decided_in_this_method": true, "net_moment_μB_per_formula_unit": 0.0, "formation_energy_with_spin_orbit_eV_per_atom": -1.592, "band_gap_with_spin_orbit_eV": 3.12, "dimensions_of_bonding": 3, "is_polar": false, "nearest_neighbours_Å": {"V–Br": 2.65, "Fr–Br": 3.81}, "neighbours": {"Fr": "12 Br (6 at 3.81 and 6 at 3.90 Å) [FrBr₁₂ anticuboctahedron]", "V": "6 Br at 2.65 Å and 2 V at 3.16 Å [VBr₆ octahedron]", "Br": "2 V at 2.65 Å (73° apart) and 4 Fr (2 at 3.81 and 2 at 3.90 Å)"}, "lowest_mixture_of_other_formulas": [{"formula": "VBr2", "space_group": "P-3m1", "share_of_atoms": 0.6, "formation_energy_eV_per_atom": -1.209, "structure_is_from": "the Materials Project"}, {"formula": "FrBr", "space_group": "Pm-3m", "share_of_atoms": 0.4, "formation_energy_eV_per_atom": -1.992, "structure_is_by_analogy": true}], "energy_above_that_mixture_meV_per_atom": -73}, "repeats": [{"of": "relaxation and ground state", "report": ["VASP relaxed FrVBr₃ again in r²SCAN+U+rVV10, from our DFT code's structure but with its own starting spins, with VASP's own PAW files. Our DFT code's values are in brackets.", "It has space group P6_3/mmc, with a = 7.634 Å (7.620 Å), c = 6.318 Å (6.328 Å), and no atom shifted by more than 0.004 Å within the cell.", "Formation energy: −1.568 eV per atom (−1.596).", "Volume: 31.88 Å³ per atom (31.82).", "Gap: 2.99 eV (3.14).", "Net moment: 0.00 μB per formula unit (0.00).", "Largest site moment: 2.54 μB (2.55).", "VASP's U acts within its atomic spheres, on other orbitals than our DFT code's, so the codes differ more than they would without a U. VASP's fitted energy for V was matched to our DFT code's results, so the formation energies agree partly by construction.", "Magnetism: antiferromagnetic, with no net moment. Spins are opposed in all of the V–V pairs at 3.16 Å. The spins form alternating (001) layers, 3.2 Å apart. The moments within atomic spheres, whose radii are about 0.4 of each atom's shortest bond and so grow with it, are V ±2.54 μB.", "This is the lowest state found from seven collinear starts. On the structure relaxed from parallel spins, rougher runs with fewer k-points give the states these energies in meV per V, by the share of V–V pairs that are opposed: all at 3.22 Å and 2/3 at 7.61 Å, −86; this order (all at 3.22 Å and none at 7.61 Å), −86; half at 3.22 Å and 2/3 at 7.61 Å, −45; half at 3.22 Å and none at 7.61 Å, −45; parallel, 0. With each relaxed and with the full k-points, this state lies 95 meV per V below parallel spins. The order that is lowest in the list has no final run to set against this one, so the pattern of the opposed spins is in doubt. The list leaves out further states, from 0.0 up."], "run_times": {"this_calculation": ["The learned potential PET-OMat, finite-difference Hessian to precondition DFT's relaxation, 2 runs (10 atoms): 7 to 13 s each on 4 vCPUs."]}}], "notes_on_the_results": {"notes": ["Through its 6 Br, V shares faces with 2 V. That count leaves out Fr.", "The relaxed crystal is itself among the listed phases, one built by analogy with a form of CsVBr₃.", "Occupations of the d shells' natural orbitals, out of 1 for each spin, with U = 1 eV on V: V, majority 0.99 × 2, 0.97, 0.17 × 2 and minority 0.13 × 2, 0.06, 0.03 × 2."]}, "run_times": {"relaxation_and_ground_state": ["Our DFT code, r²SCAN+U+rVV10 single point, 7 runs: from 27 s (10 atoms, 36 k-points, light settings) to 2.0 min (10 atoms, 150 k-points, spin-polarised) on 4 vCPUs (Intel Xeon), summing to 8.2 min.", "Our DFT code, r²SCAN+U+rVV10 single point, 4 runs (20 atoms, spin-polarised): from 16 s (32 k-points, light settings) to 46 s (64 k-points) on 16 vCPUs, summing to 1.8 min.", "Our DFT code, r²SCAN+U+rVV10 relaxation, 2 runs (spin-polarised): 54 s (10 atoms, 36 k-points, 5 steps) and 93 s (20 atoms, 18 k-points, 4 steps) on 16 vCPUs (Intel Xeon).", "Our DFT code, r²SCAN+U+rVV10 single point with band energies, 4 runs (20 atoms, spin-polarised): from 57 s (64 k-points, bands at 10 k-points) to 2.1 min (64 k-points, bands at 36 k-points) on 16 vCPUs (Intel Xeon), summing to 5.1 min.", "Our DFT code, r²SCAN+U+rVV10+SOC single point with band energies (20 atoms, 12 k-points, bands at 11 k-points): 4.3 min on 16 vCPUs (Intel Xeon).", "Together these used 4.2 vCPU-hours."]}}